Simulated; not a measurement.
{"formula": "CmV(PO4)2", "space_group": "C2", "property": "effective masses", "method": {"name": "r²SCAN+U without spin–orbit coupling or phonons, as the bare bands' conductivity masses, averaged over each edge's carriers at 300 K", "program": "The DFT code and BoltzTraP2 26.3.1"}, "notes": ["A carrier's mass is the harmonic mean over directions.", "The distance to the next band is the least at one k-point, among the states within 0.1 eV of the edge.", "The moments are held in their order, which a real crystal may have lost at 300 K. Another order, even of nearly the same energy, can halve or double a heavy mass.", "Values are capped at 50 mₑ. A heavier mass is only rough, and the interpolation's noise can make it far too light.", "These masses can depend strongly on the U, and with the same U two codes differed by a quarter in one of our tests. Real carriers in such a crystal may hop as small polarons, which are left out.", "In reality an actinide's 5f bands are much changed by spin–orbit coupling and by correlation, which are left out, so the figures for any edge that is made of them are only a rough guide.", "The remaining notes are on the crystal's structure and ground state.", "Nearly all the compounds of Cm from which the hull is built are copies of like elements' compounds, so a missing competing phase is likelier than usual.", "In our tests on oxides, the gap in r²SCAN with a U missed measured ones by 0.5 eV on average, and was about as often too wide as too narrow.", "r²SCAN+U can choose the wrong magnetic order, or give one to a crystal that really has none."], "caution": "Some of these results are doubtful; see the notes after them.", "values": {"electron_mass_mₑ": "over 50", "electron_masses_by_direction_mₑ": {"along b": "over 50", "at 9° from the normal to the bc plane": "over 50", "at 9° from c": "over 50"}, "electron_density_of_states_mass_mₑ": 26, "effective_density_of_conduction_states_at_300_K_per_cm3": 3.3e+21, "distance_to_the_next_conduction_band_of_its_spin_eV": 1.24, "hole_mass_mₑ": 35, "hole_masses_by_direction_mₑ": {"along b": 17, "at 18° from [101]": "over 50", "at 22° from c": "over 50"}, "hole_density_of_states_mass_mₑ": 13, "effective_density_of_valence_states_at_300_K_per_cm3": 1.2e+21, "distance_to_the_next_valence_band_of_its_spin_eV": 0.3}, "structure": {"cell": {"a": 7.857, "b": 5.233, "c": 7.129, "beta": 92.96}, "sites": [["Cm", "2a", 0, 0, 0], ["V", "2b", 0, 0.951, 0.5], ["P", "4c", 0.1334, 0.445, 0.2738], ["O", "4c", 0.0048, 0.222, 0.2952], ["O", "4c", 0.041, 0.7061, 0.27], ["O", "4c", 0.2071, 0.3941, 0.0811], ["O", "4c", 0.2399, 0.9365, 0.5591]], "relaxed_in": "r²SCAN+U (U = 1 eV on V)", "starting_structure": "a guess, made by putting other elements into another crystal's structure, with its cell estimated from like compounds, by learned potentials and a fit to DFT's volumes"}, "ground_state": {"method": "r²SCAN+U", "program": "dft", "energy_above_hull_meV_per_atom": 26, "magnetic_order": "antiferromagnetic", "kind_of_order_is_decided_in_this_method": false}, "notes_on_the_results": {"notes": ["Electrons: 81 mₑ along b, 240 at 9° from the normal to the bc plane and 860 at 9° from c, with a harmonic mean of 170. Their density-of-states mass, with all bands and valleys, is 25.7 mₑ. At the edge's own wavevector, the next band of its spin lies 1.28 eV higher. Among the states within 0.1 eV of the edge, that vertical distance falls to about 1.24 eV.", "Holes: 16.7 mₑ along b, 63 at 18° from [101] and 100 at 22° from c, with a harmonic mean of 35.1. Their density-of-states mass, with all bands and valleys, is 13.5 mₑ. At the edge's own wavevector, the next band of its spin lies 0.32 eV lower. Among the states within 0.1 eV of the edge, that vertical distance falls to about 0.30 eV.", "The gap of these bands, 1.77 eV, is well under HSE06's, 3.47, so their edges may be other states than the real ones, or have other shapes.", "The magnetic cell is twice as large as the crystal's primitive cell. That folds the bands, so the next band can be the same one, brought from another wavevector.", "The remaining notes are on the crystal's structure and ground state.", "The magnetic order is undecided, since the lowest states are too close to rank with confidence.", "The gap depends on the order: in r²SCAN+U and on the same k-points, another state, with a net moment of 5.0 μB per formula unit, has a gap that is 0.06 eV narrower."], "on_the_method": {"known_error": "We have no test on magnets or on bands as narrow as its electrons' and holes', whose masses depend strongly on the functional and the U, and whose real carriers often hop as small polarons."}}, "run_times": {"this_property": ["r²SCAN+U single point with band energies, 4 runs (24 atoms, 144 k-points, spin-polarised): from 75 s (bands at 40 k-points) to 3.9 min (bands at 320 k-points) on 16 vCPUs (Intel Xeon), summing to 11 min.", "BoltzTraP2, band interpolation and Boltzmann transport (24 atoms, 6 bands, 60 irreducible k-points): 5 s on 4 vCPUs (AMD EPYC).", "Together these used 3.0 vCPU-hours."]}}